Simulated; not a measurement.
{"formula": "Y2Be2GeO7", "space_group": "P-42_1m", "property": "Seebeck coefficient against doping and temperature", "of": {"carriers": "electrons"}, "method": {"name": "Boltzmann equation at a constant relaxation time, on r²SCAN's bands with spin–orbit coupling", "program": "The DFT code and BoltzTraP2 26.3.1", "known_error": "In our only tests with gaps over 1 eV in r²SCAN, on three oxides and TiCoSb, whose gaps reach 2.2 eV, it fell short of all 14 measured coefficients, typically by a third."}, "notes": ["BoltzTraP2 interpolated the bands from 71 k-points that symmetry leaves distinct, and misses further points near the edges by about 2 meV.", "Each mass is that of one parabolic band with as many electrons and the same conductivity or Seebeck coefficient.", "The values without an axis are for grains of all orientations side by side.", "While one sign of carrier conducts, the coefficient depends on how the relaxation time changes with energy, and not on its length. The second set of values has scattering in proportion to the density of states, which in doped crystals missed measurements by more, nearly always falling short, and sometimes had the wrong sign.", "The highest power factor is sought among the dopings of 10¹⁷ to 10²¹ per cm³ that give the coefficient the carriers' own sign, and leave the Fermi level within 0.5 eV of the gap.", "Doping only moves the Fermi level in the static crystal's bands, which is crude at 10²¹ per cm³. Phonon drag and polarons are left out, and whether the crystal can be so doped or so heated isn't calculated.", "The remaining notes are on the crystal's structure and ground state.", "The gap in r²SCAN is typically 20 to 30% too narrow, by our tests."], "caution": "Some of these results are doubtful; see the notes after them.", "structure": {"cell": {"a": 7.393, "c": 4.785}, "sites": [["Y", "4e", 0.1585, 0.6585, 0.4949], ["Be", "4e", 0.3648, 0.8648, 0.0479], ["Ge", "2a", 0, 0, 0], ["O", "2c", 0, 0.5, 0.8138], ["O", "4e", 0.3577, 0.8577, 0.7182], ["O", "8f", 0.0814, 0.1711, 0.7842]], "relaxed_in": "r²SCAN", "starting_structure": "a measured one from the Crystallography Open Database"}, "values": {"net_doping_per_cm3": [1e+18, 1e+19, 1e+20, 1e+21], "seebeck_coefficient_microvolt_per_K": {"300 K": [-414, -223, -75, null], "600 K": [-506, -310, -133, -28], "900 K": [-560, -363, -177, -49]}, "seebeck_coefficient_with_scattering_by_density_of_states_microvolt_per_K": {"300 K": [-362, -176, -44, null], "600 K": [-451, -257, -87, 26], "900 K": [-502, -305, -122, 21]}, "seebeck_coefficient_by_axis_microvolt_per_K": {"a": {"300 K": [-414, -223, -75, null], "600 K": [-506, -310, -134, -22], "900 K": [-559, -362, -176, -38]}, "c": {"300 K": [-414, -222, -74, null], "600 K": [-504, -309, -132, -42], "900 K": [-560, -363, -179, -77]}}, "conductivity_over_relaxation_time_1e18_per_ohm_m_s": {"300 K": [0.05, 0.5, 4.6, null], "600 K": [0.047, 0.47, 4.4, 25], "900 K": [0.043, 0.43, 4.0, 22]}, "conductivity_over_relaxation_time_by_axis_1e18_per_ohm_m_s": {"a": {"300 K": [0.055, 0.55, 5.1, null], "600 K": [0.052, 0.51, 4.8, 27], "900 K": [0.047, 0.47, 4.4, 24]}, "c": {"300 K": [0.041, 0.41, 3.7, null], "600 K": [0.038, 0.38, 3.5, 21], "900 K": [0.035, 0.35, 3.2, 20]}}, "fermi_level_above_the_conduction_band_bottom_eV": {"300 K": [-0.06, 0.01, 0.13, null], "600 K": [-0.17, -0.05, 0.12, 0.48], "900 K": [-0.32, -0.13, 0.08, 0.44]}, "conductivity_mass_in_electron_masses": {"300 K": [0.56, 0.56, 0.61, null], "600 K": [0.6, 0.6, 0.64, 1.1], "900 K": [0.65, 0.66, 0.7, 1.3]}, "seebeck_mass_in_electron_masses": {"300 K": [0.54, 0.54, 0.55, null], "600 K": [0.55, 0.55, 0.56, 0.46], "900 K": [0.56, 0.56, 0.56, 0.55]}, "highest_power_factor_over_relaxation_time_1e10_W_per_m_K2_s": {"300 K": 3.0, "600 K": 7.8, "900 K": 13}, "doping_at_that_power_factor_per_cm3": {"300 K": 3e+19, "600 K": 9e+19, "900 K": 1e+20}, "seebeck_coefficient_at_that_power_factor_microvolt_per_K": {"300 K": -136, "600 K": -141, "900 K": -155}, "gap_of_these_bands_eV": 5.37}, "ground_state": {"method": "r²SCAN", "program": "dft", "energy_above_hull_meV_per_atom": 0, "magnetic_order": "none"}, "notes_on_the_results": {"notes": ["The bands have a gap of 5.37 eV, against a gap of 5.39 eV without spin–orbit coupling.", "Within 0.3 eV of their bottom, the conduction bands have minima at Γ (one valley).", "A null Seebeck coefficient at one doping is where the Fermi level would lie over 0.5 eV beyond the gap, which wasn't calculated."]}, "run_times": {"this_property": ["r²SCAN+SOC single point with band energies, 3 runs (24 atoms, 45 k-points): from 13 s (bands at 26 k-points) to 46 s (bands at 56 k-points) on 16 vCPUs (AMD EPYC), summing to 83 s.", "BoltzTraP2, band interpolation and Boltzmann transport (24 atoms, 36 bands, 71 irreducible k-points): 9 s on 4 vCPUs (AMD EPYC).", "BoltzTraP2, band interpolation and search for valleys (24 atoms, 36 bands, 71 irreducible k-points): 3 s on 4 vCPUs (AMD EPYC).", "Together these used 23 vCPU-minutes."]}}